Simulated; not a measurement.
{"what": "the C 1s and Si 2p XPS lines at a defect", "defect": "interstitial H", "place": "3.5 Å into the amorphous SiO₂ from interface 1, the Si face, (0001), of 4H-SiC under nitrided SiO₂", "stack": "nitrided SiO₂ on the polar faces of 4H-SiC", "series": ["XPS lines: interstitial H in a stack of nitrided SiO₂ on the polar faces of 4H-SiC, by its depth at interface 2, the C face, (000-1), of 4H-SiC under nitrided SiO₂"], "model": "The clean cell has 283 atoms and is 11.1 × 11.1 Å in the plane. It repeats 15 Å of 4H-SiC and 12 Å of amorphous SiO₂, with no vacuum. In the plane the 4H-SiC has r²SCAN's lattice constant (a = 3.078 Å). The film is one small, fully bonded network of about 2.3 g/cm³, which stands in for the glass. It has five N atoms near interface 1, but its band edges and permittivity are taken as the pure oxide's. Interface 1 has six Si–O and five Si–N bonds to the film, with one C adatom on three Si. Interface 2 has three C–Si and three C–O bonds to the film, with eight threefold N atoms in place of C. The cell is one of 48 networks that were annealed by switching bonds under a model of springs, with three H atoms on chosen sorts of site. The learned potential PET-MAD relaxed the lowest, and r²SCAN chose among eight for a low energy, a clean gap, a small field in the channel and a usual density. The cell was aged until 47 anneals and pushes with PET-MAD proposed nothing that r²SCAN put 0.01 eV lower. r²SCAN then relaxed its atoms and its period. A real interface has many local structures, and this is only one.", "method": "XPS binding energies by ΔSCF in VASP 6.6.1, with plane waves to 420 eV and PAW potentials, in the screened hybrid HSE06, the meta-GGA r²SCAN and the GGA PBEsol, each self-consistent. A binding energy is the total energy with one core electron taken from one atom, less the ground state's, with the atoms held. The valence electrons relax about the hole. The hole is spherical and has no spin, and the other core electrons are frozen, so there are no multiplets, spin–orbit splittings, satellites or widths. The structures were relaxed beforehand in our DFT code's HSE06. The runs have the one k-point (¼, ¼, ¼). The electron leaves the cell, and the hole's periodic images are removed by this study's own solution of Komsa and Pasquarello's model, with the layers' calculated optical permittivities. That leaves a lone hole at its nearest interface, with the thick layer on each side going on for ever, and with any layer of under 8.5 Å between them as it is. No layer has free carriers. The defect has the lowest form that a search found near its site, from starts that were built by rule or proposed by learned potentials. It's named as it was built, and its bonds show what it became. Only a few of the added and near atoms have a hole. Most near ones were picked for a bond to an added atom or for the largest change of their potential in our DFT code, so they aren't typical. Each charge has the spin that a search for lower electronic states found in our DFT code, and keeps it with the hole. Of the charges that stayed at the defect, those given are up to three that HSE06 has lowest as the Fermi level crosses the gap of 4H-SiC, with the one at its top, and the neutral one of a bare O vacancy. None under −4 was tried, and those over +4 only for some impurities and added protons. The defect's own images are removed by that model too, with static permittivities, and its cell is lined up with the clean stack at the far atoms. The PAW files are C, H, N, O and Si_GW. VASP's warning from BRMIX comes once, as a charged cell's run starts from neutral atoms' densities, and is harmless there. Where mixing didn't settle, a run went on by direct minimisation, and any error from FEXCP is that first try's.", "known_errors": "Against measurements, this study's HSE06 values (r²SCAN's at metals) were off on average by 0.32 eV (28.4%) in 55 shifts of atoms at interfaces or defects (with the right sign in 50 of the 51 of 0.3 eV or more), 0.33 eV (12.1%) in 16 shifts between layers (with the right sign in 16 of the 16 of 0.3 eV or more) and 0.42 eV (42% of a typical shift of 1 eV) in 38 lines counted from another element's or from a metal's Fermi level. Our marks are 25% with nine right signs in ten for each of the first two groups, and 0.5 eV for the third. By those, the first misses. Without GeO₂'s values, whose miss led us to change Ge's PAW file, the first group was 0.29 eV (26.6%) off, and the first misses. 49 more measured values have no calculated one. A measured peak's assignment to a bonding is itself often inferred, and some were measured on another shell, as Ga's and Ge's 3d. Of the shifts in the first two groups, Si's 36 were 0.20 eV (10.8%) off. As a test of the frozen core, HSE06's shifts between gas molecules were set against all-electron ΔSCF in PySCF: C 1s was, on average over 6 shifts, 0.09 eV (2%) off, mostly too large; Si 2p was, on average over 5 shifts, 0.26 eV (12%) too large. In r²SCAN, a cell of twice the area moved six shifts in three clean stacks by up to 0.04 eV (4% of a shift of 1 eV), and a 4 × 4 mesh of k-points by up to 0.01. A shift between two layers includes this model's interface dipole. Its error can only be judged from the band offsets, which have the functional's own error too. Over this study's defects the size checks average 0.02, 0.03 and 0.07 eV at charges 0, ±1 and ±2 (about 9, 3 and 6% of the initial-state changes), though far-reaching forms have none. At ±3 and ±4, where few have one, the correction for the defect's images averages 0.4 eV (25%). No higher charge has one, so those are the least sure. ", "notes": ["With the defect in charge −1, Si221 lies 1.4 Å from its own site in the clean stack."], "conventions": "A shift is positive where the binding energy is higher, and counts from a layer's mean line in the clean stack: C 1s and Si 2p from that of the 4H-SiC. A mean line is that of the layer's regular inner atoms, with their mean initial state and the mean screening of up to three of them. A shift's initial-state part is that of the core's Kohn–Sham level in the ground state, and its final-state part is the rest, which comes from how the hole is screened. Each binding energy is calculated as a difference from the same line in a gas, and put on an absolute scale by the measured C 1s at 290.91 eV in CH₄ (as given in Huang, J. Chem. Theory Comput., 20, 7990, 2024) and Si 2p at 107.3 eV in SiH₄ (as given in Ozaki, arXiv:1607.05544, 2016). A shift uses no measured value. The valence edge of 4H-SiC is its bulk's, at the layer's middle in the clean stack, in each functional's own bands, and a crystal's includes spin–orbit coupling. Its distance from this cell's last filled level is our DFT code's, with r²SCAN's for PBEsol. A measurement from the Fermi level is higher by that level's height over the edge. An IAO charge is an atom's charge in our DFT code's intrinsic atomic orbitals, in HSE06, without the hole. Atoms keep their numbers in the clean stack. A depth counts from the plane that divides two layers, which an interface's own atoms can lie on either side of. Interface 1 is the Si face, (0001), of 4H-SiC under nitrided SiO₂. Interface 2 is the C face, (000-1), of 4H-SiC under nitrided SiO₂. Added atoms follow the last. A change is an atom's binding energy with the defect, less its own in the clean stack. Places in Å count from the defect's centre, with z across the layers. A size check is what a cell of twice the area, relaxed again, would add to a line's initial-state part, going by the potential at that atom in our DFT code's HSE06. The values don't include it.", "mean_lines_of_the_clean_stack": [{"line": "Si 2p", "layer": "4H-SiC", "inner_atoms": 60, "of_which_a_hole_counts_in_the_mean": 1, "shift_eV": "the zero", "Si 2p binding energy from the valence edge of 4H-SiC, eV": {"HSE06": 99.23, "r²SCAN": 99.57, "PBEsol": 99.78}, "standard_deviation_of_their_initial_state_shifts_in_PBEsol_eV": 0.13, "slope_of_the_layer's_initial_state_shifts_along_z_in_PBEsol_eV_per_nm": -0.12, "part of the line that is screening by the other layers, in the continuum model, eV": 0.04}, {"line": "C 1s", "layer": "4H-SiC", "inner_atoms": 60, "of_which_a_hole_counts_in_the_mean": 1, "shift_eV": "the zero", "C 1s binding energy from the valence edge of 4H-SiC, eV": {"HSE06": 281.51, "r²SCAN": 281.8, "PBEsol": 282.26}, "standard_deviation_of_their_initial_state_shifts_in_PBEsol_eV": 0.09, "slope_of_the_layer's_initial_state_shifts_along_z_in_PBEsol_eV_per_nm": -0.12, "part of the line that is screening by the other layers, in the continuum model, eV": 0.04}, {"line": "Si 2p", "layer": "amorphous SiO₂", "inner_atoms": 17, "of_which_a_hole_counts_in_the_mean": 3, "shift_eV": {"HSE06": 2.66, "r²SCAN": 2.72, "PBEsol": 2.51}, "Si 2p binding energy from the valence edge of 4H-SiC, eV": {"HSE06": 101.89, "r²SCAN": 102.29, "PBEsol": 102.29}, "standard_deviation_of_their_initial_state_shifts_in_PBEsol_eV": 0.18, "slope_of_the_layer's_initial_state_shifts_along_z_in_PBEsol_eV_per_nm": -0.11, "part of the line that is screening by the other layers, in the continuum model, eV": -0.16}], "the_same_atoms_in_the_clean_stack": [{"atom": "C181", "place": "0.5 Å into the amorphous SiO₂ from interface 1", "bonds_angstrom": {"H182": 1.088, "Si166": 1.983, "Si178": 2.012, "Si168": 2.013}, "iao_charge": -0.79, "C 1s shift, eV": {"HSE06": 0.48, "r²SCAN": 0.48, "PBEsol": 0.39}, "parts_of_PBEsol's_shift_eV": {"initial_state": 0.58, "final_state": -0.19}}, {"atom": "Si221", "place": "4.9 Å into the amorphous SiO₂ from interface 1", "bonds_angstrom": {"O264": 1.597, "O280": 1.619, "O256": 1.621, "O223": 1.632}, "iao_charge": 1.83, "Si 2p shift, eV": {"HSE06": 2.58, "r²SCAN": 2.64, "PBEsol": 2.42}, "parts_of_PBEsol's_shift_eV": {"initial_state": 0.84, "final_state": 1.58}}, {"atom": "C152", "place": "1.8 Å into the 4H-SiC from interface 1", "bonds_angstrom": {"Si137": 1.723, "Si168": 1.838, "Si178": 1.842, "Si166": 1.845}, "iao_charge": -1.12, "C 1s shift, eV": {"HSE06": -1.33, "r²SCAN": -1.29, "PBEsol": -1.23}, "parts_of_PBEsol's_shift_eV": {"initial_state": -1.41, "final_state": 0.18}}], "with_the_defect": [{"charge": "+1", "net_spin_moment_mu_B": 0, "place": "1.6 Å into the amorphous SiO₂ from interface 1", "new_bonds_angstrom": {"C181–H284": 1.08}, "broken_bonds_angstrom": {"Si168–C181": 3.24}, "atoms_with_a_hole": [{"atom": "C181", "which": "bonded to the added H", "place": "0.7 Å into the amorphous SiO₂ from interface 1", "bonds_angstrom": {"H284": 1.082, "H182": 1.102, "Si166": 1.939, "Si178": 1.977}, "iao_charge": -0.79, "C 1s shift, eV": {"HSE06": 0.89, "r²SCAN": 0.92, "PBEsol": 0.74}, "parts_of_PBEsol's_shift_eV": {"initial_state": 0.44, "final_state": 0.3}, "change_eV": {"HSE06": 0.41, "r²SCAN": 0.45, "PBEsol": 0.35}, "parts_of_PBEsol's_change_eV": {"initial_state": -0.14, "final_state": 0.49}, "size_check_eV": 0.01}, {"atom": "Si221", "which": "4.6 Å from the defect's centre", "place": "4.9 Å into the amorphous SiO₂ from interface 1", "bonds_angstrom": {"O264": 1.599, "O280": 1.621, "O256": 1.623, "O223": 1.629}, "iao_charge": 1.83, "Si 2p shift, eV": {"HSE06": 2.79, "r²SCAN": 2.85, "PBEsol": 2.61}, "parts_of_PBEsol's_shift_eV": {"initial_state": 1.05, "final_state": 1.56}, "change_eV": {"HSE06": 0.21, "r²SCAN": 0.21, "PBEsol": 0.19}, "parts_of_PBEsol's_change_eV": {"initial_state": 0.21, "final_state": -0.02}, "size_check_eV": 0.03}, {"atom": "C152", "which": "3.5 Å from the defect's centre", "place": "1.6 Å into the 4H-SiC from interface 1", "bonds_angstrom": {"Si168": 1.776, "Si137": 1.82, "Si178": 1.872, "Si166": 1.877}, "iao_charge": -1.09, "C 1s shift, eV": {"HSE06": 0.2, "r²SCAN": 0.19, "PBEsol": 0.16}, "parts_of_PBEsol's_shift_eV": {"initial_state": 0.09, "final_state": 0.07}, "change_eV": {"HSE06": 1.53, "r²SCAN": 1.48, "PBEsol": 1.39}, "parts_of_PBEsol's_change_eV": {"initial_state": 1.5, "final_state": -0.11}, "size_check_eV": 0.05}], "near_atoms_angstrom": {"H284": [0.0, 0.0, 0.0], "C181": [0.64, 0.18, -0.85], "H182": [1.64, 0.46, -0.49], "O268": [-2.08, -0.69, -0.72], "O282": [-0.03, 2.61, 0.47], "Si166": [0.95, -1.1, -2.28], "Si178": [0.2, 1.49, -2.27], "Si175": [-2.02, -0.53, -2.35], "Si199": [-2.51, -2.12, -0.06], "C159": [-0.71, -1.72, -2.95], "C160": [-1.53, 1.17, -2.93], "O256": [0.96, -2.18, 2.59], "C152": [1.51, 0.47, -3.15], "O266": [-2.51, -2.0, 1.51], "O251": [-1.44, -3.21, -0.68], "O232": [-2.4, 2.58, -0.72], "Si210": [-1.41, 3.47, 0.2], "Si221": [2.41, -2.12, 3.31]}, "PBEsol's initial-state changes of the near atoms' lines, with no hole, eV": {"C181 1s": -0.14, "O268 1s": 0.3, "O282 1s": 0.32, "Si166 2p": 0.45, "Si178 2p": 0.52, "Si175 2p": 0.33, "Si199 2p": 0.29, "C159 1s": 0.19, "C160 1s": 0.21, "O256 1s": 0.2, "C152 1s": 1.5, "O266 1s": 0.26, "O251 1s": 0.3, "O232 1s": 0.34, "Si210 2p": 0.28}}, {"charge": "−1", "net_spin_moment_mu_B": 0, "place": "5.3 Å into the amorphous SiO₂ from interface 1", "new_bonds_angstrom": {"Si213–O280": 1.79, "Si221–H284": 1.46}, "broken_bonds_angstrom": {"Si221–O280": 3.16}, "atoms_with_a_hole": [{"atom": "C181", "which": "4.8 Å from the defect's centre", "place": "0.5 Å into the amorphous SiO₂ from interface 1", "bonds_angstrom": {"H182": 1.087, "Si166": 1.979, "Si168": 2.009, "Si178": 2.011}, "iao_charge": -0.79, "C 1s shift, eV": {"HSE06": 0.21, "r²SCAN": 0.21, "PBEsol": 0.14}, "parts_of_PBEsol's_shift_eV": {"initial_state": 0.31, "final_state": -0.17}, "change_eV": {"HSE06": -0.27, "r²SCAN": -0.27, "PBEsol": -0.25}, "parts_of_PBEsol's_change_eV": {"initial_state": -0.27, "final_state": 0.02}, "size_check_eV": -0.01}, {"atom": "Si221", "which": "bonded to the added H", "place": "5.1 Å into the amorphous SiO₂ from interface 1", "bonds_angstrom": {"H284": 1.461, "O223": 1.61, "O264": 1.633, "O256": 1.637}, "iao_charge": 1.57, "Si 2p shift, eV": {"HSE06": 0.96, "r²SCAN": 1.03, "PBEsol": 0.9}, "parts_of_PBEsol's_shift_eV": {"initial_state": -0.61, "final_state": 1.51}, "change_eV": {"HSE06": -1.62, "r²SCAN": -1.61, "PBEsol": -1.51}, "parts_of_PBEsol's_change_eV": {"initial_state": -1.45, "final_state": -0.06}, "size_check_eV": -0.06}, {"atom": "C152", "which": "7.1 Å from the defect's centre", "place": "1.8 Å into the 4H-SiC from interface 1", "bonds_angstrom": {"Si137": 1.723, "Si168": 1.839, "Si178": 1.845, "Si166": 1.846}, "iao_charge": -1.12, "C 1s shift, eV": {"HSE06": -1.56, "r²SCAN": -1.53, "PBEsol": -1.46}, "parts_of_PBEsol's_shift_eV": {"initial_state": -1.65, "final_state": 0.19}, "change_eV": {"HSE06": -0.24, "r²SCAN": -0.24, "PBEsol": -0.23}, "parts_of_PBEsol's_change_eV": {"initial_state": -0.24, "final_state": 0.01}, "size_check_eV": 0.0}], "near_atoms_angstrom": {"H284": [0.0, 0.0, 0.0], "Si221": [0.59, -1.32, -0.2], "O264": [1.96, -1.11, -1.07], "O256": [-0.46, -2.24, -1.04], "O223": [0.86, -2.04, 1.22], "O240": [-2.63, 0.53, 0.83], "O235": [0.78, 2.29, 1.46], "O234": [0.72, 2.4, -1.37], "Si218": [0.26, 3.02, 0.1], "O246": [-1.37, 2.83, 0.17], "Si215": [-2.71, 2.15, 0.79], "H182": [0.33, 0.05, -3.67], "Si207": [3.48, -0.65, -1.19], "Si212": [-3.56, -0.68, 1.39], "Si209": [-1.11, -3.72, -0.79], "O259": [-2.71, -1.51, 2.48], "Si213": [0.64, -3.66, 1.51], "C181": [0.34, 0.08, -4.76], "C152": [0.34, 0.13, -7.07]}, "PBEsol's initial-state changes of the near atoms' lines, with no hole, eV": {"Si221 2p": -1.45, "O264 1s": -0.91, "O256 1s": -0.77, "O223 1s": -1.41, "O240 1s": -0.58, "O235 1s": -0.44, "O234 1s": -0.42, "Si218 2p": -0.61, "O246 1s": -0.48, "Si215 2p": -0.49, "Si207 2p": -0.49, "Si212 2p": -0.59, "Si209 2p": -1.05, "O259 1s": -0.83, "Si213 2p": -0.89}}], "agreement_of_the_functionals_on_the_changes": {"margin": 0.1, "all methods": {"on_each_atom's_sign": {"agree": 6, "disagree": 0}, "on_each_pair's_order": {"agree": 14, "disagree": 0, "too_close_to_tell": 1}}, "r²SCAN against HSE06": {"on_each_atom's_sign": {"agree": 6, "disagree": 0}, "on_each_pair's_order": {"agree": 14, "disagree": 0, "too_close_to_tell": 1}, "mean_difference": 0.0, "mean_absolute_difference_as_percent_of_the_mean_size": 2.3, "mean_absolute_difference_in_changes_between_atoms_as_percent_of_their_mean_size": 2.6}, "PBEsol against HSE06": {"on_each_atom's_sign": {"agree": 6, "disagree": 0}, "on_each_pair's_order": {"agree": 14, "disagree": 0, "too_close_to_tell": 1}, "mean_difference": -0.0133, "mean_absolute_difference_as_percent_of_the_mean_size": 8.4, "mean_absolute_difference_in_changes_between_atoms_as_percent_of_their_mean_size": 8.3}}, "median minutes for one hole on 32 CPUs, with each functional starting from the last one's orbitals": {"PBEsol": 3.1, "r²SCAN": 3.6, "HSE06": 22.1}, "run_times": ["single points of the ground state in VASP, in PBEsol, then r²SCAN, then HSE06, 3 runs (283 to 284 atoms): 1,730 to 2,586 s each on 32 vCPUs (AMD EPYC).", "single points with a core hole in VASP, in PBEsol, then r²SCAN, then HSE06, 13 runs (283 to 284 atoms): 1,094 to 2,490 s each on 32 vCPUs (AMD EPYC, Intel Xeon)."]}